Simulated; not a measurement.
{"formula": "ZrTi2Ni2Pd2As4", "space_group": "Pm", "property": "Seebeck coefficient against doping and temperature", "of": {"carriers": "holes"}, "method": {"name": "Boltzmann equation at a constant relaxation time, on r²SCAN's bands with spin–orbit coupling", "program": "The DFT code and BoltzTraP2 26.3.1", "known_error": "In our tests on six undoped semimetals at 300 K, it had the wrong sign in four, and missed the measured coefficients by 9 to 177 μV/K. In later tests with the DFT code on ScAs and WSi₂, whose bands overlap by over 1 eV, it had the right signs, and missed their small coefficients by up to 7 μV/K. Our only test on a doped crystal whose bands overlap by over 0.1 eV in r²SCAN was Cu₃SbSe₄, which is really a semiconductor, and there it missed measured coefficients by up to 340 μV/K."}, "notes": ["BoltzTraP2 interpolated the bands from 656 k-points that symmetry leaves distinct, and misses further points near the edges by about 1 meV.", "Each mass is that of one parabolic band with as many holes and the same conductivity or Seebeck coefficient. Those are of the holes alone, and count the undoped crystal's own among them.", "The values without an axis are for grains of all orientations side by side. In so low a symmetry the axes are the conductivity's principal ones, which are found anew at each doping and temperature.", "While one sign of carrier conducts, the coefficient depends on how the relaxation time changes with energy, and not on its length. The second set of values has scattering in proportion to the density of states, which in doped crystals missed measurements by more, nearly always falling short, and sometimes had the wrong sign. Among undoped semimetals it had the measured sign in CoSi, NbP, NbAs, TaAs and ScAs, but on r²SCAN's bands not in Fe₂VAl.", "Doping only moves the Fermi level in the static crystal's bands, which is crude at 10²¹ per cm³. Phonon drag and polarons are left out, and whether the crystal can be so doped or so heated isn't calculated."], "caution": "Some of these results are doubtful; see the notes after them.", "structure": {"cell": {"a": 6.373, "b": 3.807, "c": 7.311, "beta": 90.73}, "sites": [["Zr", "1a", 0, 0, 0], ["Ti", "1b", 0.0741, 0.5, 0.6115], ["Ti", "1b", 0.5619, 0.5, 0.4904], ["Ni", "1a", 0.9181, 0, 0.3658], ["Ni", "1b", 0.1602, 0.5, 0.2568], ["Pd", "1a", 0.3809, 0, 0.7406], ["Pd", "1b", 0.6798, 0.5, 0.8756], ["As", "1a", 0.2942, 0, 0.4028], ["As", "1a", 0.792, 0, 0.6622], ["As", "1b", 0.2879, 0.5, 0.946], ["As", "1b", 0.7752, 0.5, 0.208]], "relaxed_in": "r²SCAN", "starting_structure": "a calculated one from the Open Quantum Materials Database"}, "values": {"net_doping_per_cm3": [1e+18, 1e+19, 1e+20, 1e+21], "seebeck_coefficient_microvolt_per_K": {"300 K": [-7, -6, 8, 49], "600 K": [1, 2, 9, 45], "900 K": [3, 3, 6, 30]}, "seebeck_coefficient_with_scattering_by_density_of_states_microvolt_per_K": {"300 K": [13, 13, 12, 30], "600 K": [36, 36, 37, 39], "900 K": [46, 46, 46, 40]}, "seebeck_coefficient_by_axis_microvolt_per_K": {"best conducting": {"300 K": [8, 9, 19, 62], "600 K": [43, 43, 49, 67], "900 K": [50, 50, 52, 60]}, "second": {"300 K": [-33, -31, -9, 42], "600 K": [-37, -36, -26, 35], "900 K": [-32, -31, -27, 12]}, "third": {"300 K": [-4, -3, 7, 6], "600 K": [-42, -41, -39, -29], "900 K": [-67, -67, -67, -60]}}, "conductivity_over_relaxation_time_1e18_per_ohm_m_s": {"300 K": [12, 12, 12, 23], "600 K": [18, 18, 18, 23], "900 K": [23, 23, 23, 25]}, "conductivity_over_relaxation_time_by_axis_1e18_per_ohm_m_s": {"best conducting": {"300 K": [19, 19, 19, 39], "600 K": [26, 26, 27, 40], "900 K": [34, 34, 34, 42]}, "second": {"300 K": [12, 12, 12, 22], "600 K": [18, 18, 18, 21], "900 K": [22, 22, 22, 22]}, "third": {"300 K": [6.7, 6.7, 6.7, 9.0], "600 K": [9.7, 9.7, 9.6, 8.7], "900 K": [12, 12, 12, 9.8]}}, "undoped_seebeck_coefficient_microvolt_per_K": {"300 K": -8, "600 K": 1, "900 K": 3}, "undoped_seebeck_coefficient_with_scattering_by_density_of_states_microvolt_per_K": {"300 K": 13, "600 K": 36, "900 K": 46}, "undoped_seebeck_coefficient_by_axis_microvolt_per_K": {"best conducting": {"300 K": 8, "600 K": 43, "900 K": 50}, "second": {"300 K": -33, "600 K": -37, "900 K": -32}, "third": {"300 K": -4, "600 K": -42, "900 K": -67}}, "undoped_conductivity_over_relaxation_time_1e18_per_ohm_m_s": {"300 K": 12, "600 K": 18, "900 K": 23}, "undoped_conductivity_over_relaxation_time_by_axis_1e18_per_ohm_m_s": {"best conducting": {"300 K": 19, "600 K": 26, "900 K": 34}, "second": {"300 K": 12, "600 K": 18, "900 K": 22}, "third": {"300 K": 6.7, "600 K": 9.7, "900 K": 12}}, "undoped_carriers_of_each_sign_per_cm3": {"300 K": 2e+20, "600 K": 4.3e+20, "900 K": 7.5e+20}, "fermi_level_below_the_valence_band_top_eV": {"300 K": [0.12, 0.12, 0.13, 0.22], "600 K": [0.13, 0.13, 0.14, 0.22], "900 K": [0.15, 0.15, 0.15, 0.22]}, "conductivity_mass_in_electron_masses": {"300 K": [0.94, 0.95, 0.98, 1.2], "600 K": [1.2, 1.2, 1.2, 1.5], "900 K": [1.6, 1.6, 1.6, 1.8]}, "seebeck_mass_in_electron_masses": {"300 K": [1.5, 1.5, 1.6, 1.9], "600 K": [1.6, 1.6, 1.6, 1.5], "900 K": [1.4, 1.4, 1.4, 1.3]}, "highest_power_factor_over_relaxation_time_1e10_W_per_m_K2_s": {"300 K": 6.2, "600 K": 4.8, "900 K": 2.2}, "doping_at_that_power_factor_per_cm3": {"300 K": 8e+20, "600 K": 1e+21, "900 K": 1e+21}, "seebeck_coefficient_at_that_power_factor_microvolt_per_K": {"300 K": 56, "600 K": 45, "900 K": 30}, "overlap_of_these_bands_eV": 0.18}, "ground_state": {"method": "r²SCAN", "program": "dft", "energy_above_hull_meV_per_atom": 12, "magnetic_order": "none"}, "notes_on_the_results": {"notes": ["The undoped crystal's own electrons and holes change the coefficient by 10 μV/K or more up to 10²⁰ per cm³ at 300 K, up to 10²¹ at 600 K and up to 10²¹ at 900 K, and the second set's often at heavier doping and lower temperature too. Those values, of which some even have their sign reversed, hang on the overlap, and on giving electrons and holes the same relaxation time. r²SCAN can close a real gap. HSE06 gives these bands no gap.", "The bands have an overlap of 0.18 eV, against an overlap of 0.18 eV without spin–orbit coupling. A narrow gap or an overlap can change much with the method, and these results with it.", "Within 0.3 eV of their top, the valence bands have maxima at a point near k = (0.42, 0, 0.1) (2 valleys). Here k is in the reciprocal axes of the conventional cell. Valleys with a barrier of under 15 meV between them count as one.", "If the real crystal has a gap, even HSE06 may leave it too narrow or closed, since the structure was relaxed without one, which can move the bonds that set it.", "The undoped values hang on the overlap, and the coefficient above all on the assumption that electrons and holes have the same relaxation time. At 300 K the two sets disagree even in its sign, so the bands alone don't settle it.", "The highest power factor is sought among the dopings of 10¹⁷ to 10²¹ per cm³ that give the coefficient the carriers' own sign, and leave the Fermi level within 0.5 eV of the overlap. At 600 and 900 K it is still rising at one of those limits. At 300, 600 and 900 K its coefficient is under 100 μV/K in size, so the carriers' own conduction of heat would leave a poor thermoelectric.", "The remaining notes are on the crystal's structure and ground state.", "The ground state's bands, in r²SCAN, touch or overlap only slightly, and that functional can close a real gap."]}, "run_times": {"this_property": ["r²SCAN+SOC single point with band energies, 6 runs (11 atoms, 288 k-points): from 81 s (bands at 129 k-points) to 2.5 min (bands at 145 k-points) on 16 vCPUs (AMD EPYC), summing to 10 min.", "BoltzTraP2, band interpolation and Boltzmann transport (11 atoms, 24 bands, 656 irreducible k-points): 50 s on 4 vCPUs (AMD EPYC).", "BoltzTraP2, band interpolation and search for valleys (11 atoms, 24 bands, 656 irreducible k-points): 33 s on 4 vCPUs (AMD EPYC).", "Together these used 2.8 vCPU-hours."]}}